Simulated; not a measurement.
{"material": "amorphous SiO₂/largely crystalline HfO₂ with an oxide layer of 75% Sc and 25% Mo", "family": "dipole layers between amorphous silica and largely crystalline hafnia", "design": {"dopant": "Sc", "codopant": "Mo", "share": 25}, "added_cations_1e14_per_cm2": {"Mo": 1.81, "Sc": 5.44}, "method": "Learned potentials made this structure. NEP89 quenched the two films, and PET-MAD relaxed them, and then, with every mass set to 25 u, melted the middle of the stack at 5000 K, held it at 3200 K for 4.5 ps, cooled it to 1400 K in 9 ps and then to 100 K, and relaxed it. r²SCAN at 500 eV (PAW, Γ point, dipole correction) then relaxed it for up to 12 steps, towards 0.12 eV/Å. Atoms tagged 0 stayed where the potentials put them, and those tagged 2 moved as one body. The undoped stacks' and crystalline oxides' values were calculated beforehand in the DFT code, with the same PAW files. A threshold shift is the vacuum step of a blank, which is the same stack with a layer of HfO₂, less this stack's.", "check_against_measurements": "This method missed its check: for six elements, differences between mean shifts were 0.32 V off, where 0.25 was allowed and predicting no change gives 0.44. That supports a large change's direction, and not its size. The other quantities are unchecked. No measured shift was compared for Mo. Measured with Sc alone, in other stacks: −0.05 V for a whole film of its oxide, with fixed charge taken out (Adachi et al., ECS Transactions 11(4), 157, 2007).", "limits": "There is no silicon channel, gate metal or fixed charge, and the layer was put at the interface by hand. The potentials have no explicit long-range electrostatics. PET-MAD's energies favour large dipoles more than r²SCAN's do, so it probably exaggerates differences between layers. The slab's free faces can set its gap. The melt's height is fixed by an assumed volume for each oxide, which the added thickness mostly repeats.", "note": "This is one small glass. Its step scatters from glass to glass by 0.6 to 1.2 V, depending on the layer, so only the mean of many is a prediction. A state's shares are as the DFT code divides it among the atoms, and another division would give other shares.", "zero_of_the_shifts": "The blank only adds HfO₂ to HfO₂, which should shift nothing, yet its vacuum step lies 0.26 ± 0.05 V from that of the stack with no layer, for an unknown cause. So the zero of these shifts is unsure by about that much, and those from the blank were mostly more negative than the measured ones. This layer's mean shift is negative from the blank and positive from the stack with no layer, so the calculation doesn't show which way it moves a threshold.", "threshold_shift_of_all_cells_V": {"mean": -0.052, "standard_error": 0.078, "cells": 125, "mean_from_the_stack_with_no_layer": 0.204}, "r2SCAN": {"vacuum_step_hafnia_less_silica_eV": -1.119, "slab_gap_eV": 2.831, "highest_filled_state_shares": {"Si": 0.0, "O": 0.93, "Hf": 0.02, "Sc": 0.05, "Mo": 0.0}, "lowest_empty_state_shares": {"Si": 0.0, "O": 0.37, "Hf": 0.05, "Sc": 0.0, "Mo": 0.58}, "threshold_shift_V": -0.507, "largest_force_left_eV_per_angstrom": 0.087, "dopants": {"Mo": {"effective_coordination_number": 4.1, "oxygen_bond_angstrom": 1.801, "share_of_its_oxygens_on_Si": 0.0, "share_of_its_oxygens_on_Hf": 0.56}, "Sc": {"effective_coordination_number": 4.52, "oxygen_bond_angstrom": 2.056, "share_of_its_oxygens_on_Si": 0.5, "share_of_its_oxygens_on_Hf": 0.35}}, "Si_O_Si_bridges": 41, "oxygens_on_one_Si": 13, "O_O_bonds": 0}, "structure_from_the_learned_potentials": {"cell_angstrom": [10.5, 10.5, 29.0], "elements": "Si Si O O Si O O Si O Si Si Si O O O O Si Si O O O O Si O O O O O Si O Si O O O O O Si O Si O Si O O O O O O O O O Si O Si Si Si Si O Si O O O O O Si Si O O O O O O Si O O O O O O Hf O O O O O Hf O O Hf O Hf O O Hf O O O Hf Hf O Hf Hf O O Hf O O O O Hf Hf O Hf Hf Hf O O O O Hf O O O O O O O Hf O Hf Hf O O Hf O O O O Hf Hf Hf O Hf O O Sc O Sc O O O O Mo O O Sc Sc O O Mo O O O Sc Sc O O O", "tags": "10011110111001011101001010100101101010011100011111101000111000010011101011221221211222222111112112122221121222212121111222111111212221212121112211111111111111111111111", "positions_angstrom": [[10.183, 6.308, 12.313], [10.06, 7.42, 6.202], [2.42, 7.739, 7.34], [3.72, 8.242, 9.704], [0.016, 0.686, 13.402], [0.69, 3.565, 9.293], [5.478, 5.985, 8.956], [6.4, 3.985, 6.748], [5.898, 10.457, 10.755], [7.904, 3.348, 14.073], [8.59, 2.206, 11.446], [7.18, 6.887, 5.896], [9.618, 8.591, 7.254], [4.512, 1.272, 12.607], [2.889, 2.609, 8.264], [0.733, 9.54, 10.011], [0.285, 4.056, 10.75], [6.929, 5.515, 8.939], [6.654, 5.325, 5.806], [0.304, 5.656, 10.95], [2.307, 5.9, 5.545], [6.117, 7.909, 5.165], [4.476, 4.907, 11.255], [0.992, 3.598, 6.738], [4.043, 4.085, 9.952], [8.722, 7.001, 5.336], [8.684, 5.663, 12.51], [6.251, 1.048, 8.312], [8.091, 9.01, 7.618], [6.665, 7.118, 12.646], [3.432, 8.661, 8.19], [2.251, 1.049, 10.456], [4.459, 3.278, 15.105], [0.709, 1.144, 8.186], [3.839, 3.906, 12.411], [4.889, 4.062, 7.318], [7.279, 5.975, 11.732], [2.571, 5.163, 8.019], [4.986, 8.916, 5.79], [7.84, 6.028, 10.149], [1.626, 0.201, 9.223], [1.217, 1.745, 13.798], [0.806, 8.001, 5.298], [0.138, 6.085, 6.963], [6.625, 2.439, 6.167], [6.447, 10.23, 13.397], [7.908, 1.471, 10.211], [0.491, 5.866, 13.665], [9.25, 3.554, 10.912], [6.103, 4.755, 11.566], [3.598, 7.931, 11.273], [2.778, 10.134, 8.183], [0.762, 8.895, 11.529], [1.266, 2.675, 8.073], [3.678, 4.028, 8.384], [6.469, 0.862, 6.687], [4.048, 6.41, 11.529], [5.299, 10.348, 12.264], [7.482, 2.654, 12.582], [7.447, 4.266, 7.947], [7.717, 10.283, 6.631], [4.834, 8.659, 7.396], [3.55, 8.438, 5.103], [6.938, 0.345, 9.606], [1.484, 5.181, 6.793], [7.299, 7.582, 7.381], [0.422, 0.795, 16.755], [7.781, 9.531, 9.117], [9.68, 1.264, 12.119], [5.354, 0.035, 5.762], [4.332, 9.051, 12.185], [2.321, 7.546, 5.725], [7.846, 6.214, 18.22], [1.206, 3.495, 11.96], [3.679, 4.314, 23.846], [6.124, 7.809, 23.893], [7.745, 0.73, 20.258], [6.444, 6.057, 22.081], [7.561, 0.809, 22.361], [3.305, 7.611, 17.865], [3.723, 6.054, 21.885], [9.408, 0.21, 14.47], [2.773, 7.79, 20.291], [8.978, 9.556, 21.884], [7.562, 4.308, 22.367], [8.932, 7.809, 23.842], [3.678, 0.81, 23.836], [2.312, 7.806, 22.363], [6.119, 0.804, 23.886], [5.731, 2.487, 16.425], [7.28, 2.563, 18.436], [1.913, 2.379, 18.379], [9.149, 9.651, 19.756], [5.478, 6.51, 19.024], [8.926, 0.811, 23.838], [10.146, 1.132, 19.449], [6.607, 7.842, 17.625], [10.226, 6.057, 23.47], [2.721, 10.207, 17.942], [2.313, 4.308, 22.367], [4.977, 9.555, 23.465], [6.443, 2.559, 22.079], [1.198, 9.558, 22.083], [6.427, 4.702, 18.853], [4.671, 1.978, 18.006], [6.123, 4.304, 23.897], [0.281, 6.178, 18.199], [8.971, 2.562, 21.885], [4.975, 6.055, 23.473], [2.309, 0.809, 22.365], [3.722, 2.565, 21.886], [9.295, 6.011, 19.563], [7.564, 7.806, 22.367], [3.616, 2.441, 19.699], [1.194, 6.056, 22.076], [10.102, 3.977, 19.22], [8.809, 6.365, 15.447], [8.54, 7.786, 20.212], [8.817, 2.567, 19.776], [8.93, 4.314, 23.843], [3.726, 9.554, 21.88], [1.192, 2.557, 22.076], [2.398, 0.72, 20.254], [5.354, 9.186, 18.632], [2.336, 4.395, 20.138], [7.869, 4.444, 20.267], [1.286, 4.336, 18.071], [7.832, 9.532, 18.279], [10.225, 9.556, 23.472], [3.602, 6.028, 19.596], [0.874, 7.805, 23.893], [0.868, 0.809, 23.894], [4.974, 2.557, 23.472], [4.856, 4.13, 19.884], [0.873, 4.305, 23.893], [3.206, 5.011, 17.789], [3.682, 7.808, 23.835], [3.637, 9.565, 19.692], [10.224, 2.558, 23.47], [7.513, 10.405, 15.027], [6.38, 0.539, 16.626], [6.32, 0.537, 18.706], [6.448, 9.556, 22.073], [8.972, 6.059, 21.884], [4.323, 5.238, 16.101], [4.897, 0.75, 20.114], [5.374, 3.101, 13.282], [5.66, 6.779, 16.15], [10.037, 7.9, 11.958], [3.75, 9.312, 15.497], [5.986, 4.354, 16.975], [2.836, 8.05, 16.177], [0.885, 10.001, 12.703], [0.954, 4.439, 16.081], [2.563, 1.979, 12.089], [7.12, 6.741, 14.637], [1.064, 8.227, 15.99], [2.05, 7.953, 11.682], [1.134, 0.534, 18.25], [9.45, 3.433, 14.267], [3.053, 6.525, 15.215], [0.405, 9.391, 18.869], [0.122, 6.388, 15.798], [0.804, 3.811, 14.119], [6.814, 4.539, 14.195], [7.205, 2.155, 14.97], [7.342, 8.591, 15.771]]}, "structure_after_r2SCAN": {"cell_angstrom": [10.5, 10.5, 29.0], "elements": "Si Si O O Si O O Si O Si Si Si O O O O Si Si O O O O Si O O O O O Si O Si O O O O O Si O Si O Si O O O O O O O O O Si O Si Si Si Si O Si O O O O O Si Si O O O O O O Si O O O O O O Hf O O O O O Hf O O Hf O Hf O O Hf O O O Hf Hf O Hf Hf O O Hf O O O O Hf Hf O Hf Hf Hf O O O O Hf O O O O O O O Hf O Hf Hf O O Hf O O O O Hf Hf Hf O Hf O O Sc O Sc O O O O Mo O O Sc Sc O O Mo O O O Sc Sc O O O", "tags": "10011110111001011101001010100101101010011100011111101000111000010011101011221221211222222111112112122221121222212121111222111111212221212121112211111111111111111111111", "positions_angstrom": [[10.237, 6.269, 12.337], [10.06, 7.42, 6.202], [2.42, 7.739, 7.34], [3.741, 8.201, 9.683], [0.126, 0.576, 13.346], [0.672, 3.57, 9.273], [5.52, 6.012, 8.954], [6.4, 3.985, 6.748], [5.897, 10.41, 10.71], [7.984, 3.15, 14.059], [8.66, 2.098, 11.431], [7.18, 6.887, 5.896], [9.618, 8.591, 7.254], [4.549, 1.152, 12.572], [2.889, 2.609, 8.264], [0.753, 9.483, 9.977], [0.317, 4.013, 10.755], [6.958, 5.51, 8.94], [6.654, 5.325, 5.806], [0.297, 5.61, 10.957], [2.307, 5.9, 5.545], [6.117, 7.909, 5.165], [4.543, 4.838, 11.254], [0.992, 3.598, 6.738], [4.089, 4.058, 9.934], [8.722, 7.001, 5.336], [8.714, 5.66, 12.562], [6.251, 1.048, 8.312], [8.091, 9.01, 7.618], [6.687, 7.04, 12.624], [3.432, 8.661, 8.19], [2.246, 1.026, 10.426], [4.572, 2.982, 15.016], [0.709, 1.144, 8.186], [3.928, 3.814, 12.393], [4.889, 4.062, 7.318], [7.327, 5.926, 11.704], [2.571, 5.163, 8.019], [4.986, 8.916, 5.79], [7.903, 6.0, 10.137], [1.612, 0.18, 9.207], [1.299, 1.661, 13.739], [0.806, 8.001, 5.298], [0.138, 6.085, 6.963], [6.625, 2.439, 6.167], [6.522, 10.114, 13.308], [7.966, 1.413, 10.177], [0.564, 5.782, 13.65], [9.3, 3.482, 10.97], [6.18, 4.685, 11.518], [3.629, 7.843, 11.24], [2.778, 10.134, 8.183], [0.818, 8.818, 11.485], [1.266, 2.675, 8.073], [3.678, 4.028, 8.384], [6.469, 0.862, 6.687], [4.099, 6.333, 11.513], [5.336, 10.237, 12.225], [7.532, 2.488, 12.559], [7.447, 4.266, 7.947], [7.717, 10.283, 6.631], [4.834, 8.659, 7.396], [3.55, 8.438, 5.103], [6.948, 0.322, 9.589], [1.484, 5.181, 6.793], [7.299, 7.582, 7.381], [0.711, 0.385, 16.624], [7.788, 9.506, 9.115], [9.763, 1.143, 12.07], [5.354, 0.035, 5.762], [4.358, 8.956, 12.157], [2.321, 7.546, 5.725], [8.148, 5.72, 18.134], [1.298, 3.447, 11.906], [4.019, 3.845, 23.717], [6.464, 7.34, 23.765], [8.066, 0.275, 20.126], [6.784, 5.588, 21.953], [7.9, 0.34, 22.233], [3.624, 7.345, 17.772], [4.063, 5.585, 21.757], [9.552, 0.024, 14.4], [3.096, 7.327, 20.178], [9.317, 9.087, 21.756], [7.901, 3.839, 22.239], [9.271, 7.34, 23.714], [4.017, 0.341, 23.708], [2.652, 7.337, 22.235], [6.459, 0.335, 23.758], [5.819, 2.097, 16.304], [7.565, 2.142, 18.345], [2.18, 1.976, 18.25], [9.47, 9.211, 19.611], [5.781, 6.071, 18.882], [9.265, 0.342, 23.709], [10.456, 0.695, 19.32], [6.967, 7.416, 17.53], [10.565, 5.588, 23.342], [3.041, 9.831, 17.77], [2.652, 3.839, 22.239], [5.317, 9.086, 23.336], [6.782, 2.09, 21.951], [1.537, 9.088, 21.955], [6.734, 4.239, 18.732], [4.906, 1.569, 17.94], [6.463, 3.835, 23.768], [0.567, 5.799, 18.141], [9.311, 2.093, 21.757], [5.314, 5.586, 23.344], [2.649, 0.34, 22.237], [4.062, 2.096, 21.758], [9.575, 5.553, 19.484], [7.904, 7.337, 22.238], [3.869, 2.007, 19.601], [1.533, 5.587, 21.948], [10.385, 3.544, 19.062], [8.997, 6.182, 15.55], [8.796, 7.349, 20.074], [9.124, 2.12, 19.646], [9.269, 3.845, 23.714], [4.065, 9.085, 21.752], [1.532, 2.088, 21.947], [2.703, 0.255, 20.111], [5.708, 8.752, 18.509], [2.648, 3.929, 20.022], [8.178, 3.98, 20.161], [1.56, 3.942, 17.94], [8.179, 9.124, 18.113], [10.564, 9.087, 23.344], [3.937, 5.569, 19.5], [1.214, 7.336, 23.764], [1.208, 0.34, 23.766], [5.314, 2.088, 23.344], [5.154, 3.7, 19.767], [1.212, 3.836, 23.765], [3.452, 4.675, 17.671], [4.021, 7.339, 23.707], [3.941, 9.089, 19.509], [10.563, 2.088, 23.342], [7.656, 10.134, 14.904], [6.584, 0.193, 16.52], [6.618, 0.128, 18.591], [6.788, 9.086, 21.945], [9.311, 5.59, 21.756], [4.6, 4.949, 16.0], [5.194, 0.283, 19.981], [5.457, 2.939, 13.203], [5.972, 6.421, 16.079], [10.084, 7.862, 11.976], [4.01, 9.032, 15.339], [6.178, 3.924, 16.879], [3.112, 7.798, 16.096], [1.035, 9.935, 12.63], [1.147, 4.196, 15.985], [2.622, 1.893, 12.065], [7.374, 6.509, 14.541], [1.332, 7.98, 15.956], [2.073, 7.831, 11.612], [1.434, 0.116, 18.112], [9.528, 3.319, 14.174], [3.3, 6.25, 15.168], [0.731, 8.96, 18.738], [0.322, 6.182, 15.88], [0.886, 3.723, 14.038], [6.892, 4.339, 14.174], [7.384, 1.918, 14.947], [7.505, 8.327, 15.606]]}, "run_times": ["melt and quench of 2 cells with the learned potential PET-MAD, 64 runs (167 atoms): 2,486 to 5,265 s each on 4 vCPUs (AMD EPYC, Intel Xeon).", "r²SCAN relaxation, 127 runs (167 atoms): 100 to 968 s each on 16 vCPUs (AMD EPYC, Intel Xeon).", "HSE06 single point, 4 runs (167 atoms): 435 to 449 s each on 16 vCPUs (AMD EPYC)."]}